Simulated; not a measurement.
{"formula": "GaIrSe3", "space_group": "Pnma", "property": "dielectric response", "method": {"name": "r²SCAN perturbation theory, at 0 K", "program": "dft", "known_error": "In our tests against measurements, in r²SCAN, electronic permittivities over 5, in transition metals' compounds, were typically 16% too high (12 crystals), and static ones under 20 in those compounds were 13% off (10, mostly measured at room temperature)."}, "notes": ["The indices and the reflectance, at normal incidence, hold well below the gap and above the vibrations, and the polarisability is by Clausius and Mossotti's relation. A single permittivity is a mean over directions, and the single index and the reflectance follow from the mean electronic permittivity. The principal indices are listed lowest first, and the birefringence is their spread.", "Tensors have x along a and y in the plane of a and b, and a Born tensor is that of the atom at its site's listed position, with a row for each direction of the field. An element's sites are numbered in the structure's order.", "The listed frequencies are harmonic, at Γ and transverse, with each degenerate set given once. Stability away from Γ wasn't calculated.", "The values leave out spin–orbit coupling.", "The remaining notes are on the crystal's structure and ground state.", "The gap in r²SCAN is typically 20 to 30% too narrow, by our tests."], "caution": "Some of these results are doubtful; see the notes after them.", "values": {"static_permittivity": 10.1, "electronic_permittivity": 8.41, "ionic_permittivity": 1.72, "refractive_index": 2.9, "principal_refractive_indices": [2.675, 2.844, 3.158], "birefringence": 0.483, "reflectance_below_the_gap": 0.237, "electronic_polarisability_Å3_per_formula_unit": 20.9, "static_permittivity_tensor": [[8.75, 0, 0], [0, 11.7, 0], [0, 0, 9.99]], "electronic_permittivity_tensor": [[7.16, 0, 0], [0, 9.97, 0], [0, 0, 8.09]], "born_charges_e": [{"site": "Ga", "mean": 2.33, "tensor": [[2.25, 0, -1.8], [0, 2.61, 0], [-1.92, 0, 2.14]]}, {"site": "Ir", "mean": -0.33, "tensor": [[-0.82, 0, 0.15], [0, 0.57, 0], [0.42, 0, -0.75]]}, {"site": "Se1", "mean": -0.57, "tensor": [[-0.55, 0, 0.13], [0, -1.03, 0], [0.28, 0, -0.12]]}, {"site": "Se2", "mean": -1.23, "tensor": [[-0.6, 0, -0.39], [0, -1.87, 0], [-0.38, 0, -1.21]]}, {"site": "Se3", "mean": -0.21, "tensor": [[-0.29, 0, 0.39], [0, -0.28, 0], [0.47, 0, -0.05]]}], "infrared_active_frequencies_cm-1": [50, 57, 70, 83, 91, 130, 143, 171, 178, 184, 200, 202, 212, 213, 226, 233, 236, 237, 255, 258, 277, 285], "permittivity_that_each_adds": [0.01, 0.0, 0.02, 0.01, 0.18, 0.31, 0.46, 0.06, 0.02, 0.03, 0.0, 0.01, 0.02, 0.01, 0.07, 0.0, 0.02, 0.26, 0.03, 0.01, 0.12, 0.08], "other_optical_frequencies_cm-1": [21, 37, 51, 57, 57, 76, 82, 85, 102, 105, 111, 111, 152, 156, 173, 178, 179, 192, 192, 199, 200, 207, 210, 223, 224, 225, 226, 226, 233, 233, 236, 251, 260, 279, 289], "highest_polar_longitudinal_frequency_cm-1": 290}, "structure": {"cell": {"a": 10.218, "b": 3.805, "c": 12.641}, "sites": [["Ga", "4c", 0.2481, 0.25, 0.2077], ["Ir", "4c", 0.4035, 0.25, 0.8945], ["Se", "4c", 0.2605, 0.25, 0.3979], ["Se", "4c", 0.3981, 0.25, 0.6947], ["Se", "4c", 0.4392, 0.25, 0.0905]], "relaxed_in": "r²SCAN", "starting_structure": "a guess, made by putting other elements into another crystal's structure, and relaxing or resizing it with learned potentials"}, "ground_state": {"method": "r²SCAN", "program": "dft", "energy_above_hull_meV_per_atom": 0, "magnetic_order": "none"}, "notes_on_the_results": {"notes": ["The k-mesh may be coarse for the vibrations. It wasn't refined further, since a small error in their forces would change the static permittivity by under 4%.", "Of the 1.72 that the ions add to the mean permittivity, 0.46 comes from the vibration at 143 cm⁻¹ (kinetic energy 55% Se and 38% Ga), 0.31 from that at 130 cm⁻¹ (54% Se, 36% Ga and 11% Ir) and 0.26 from that at 237 cm⁻¹ (55% Se, 27% Ga and 17% Ir). The lowest vibration that adds 0.1 or more is at 91 cm⁻¹ (44% Se, 40% Ga and 15% Ir), and adds 0.18. The polar vibrations' mean frequency, weighted by what each adds and taken over inverse squares, is 149 cm⁻¹. That leaves out those under 91 cm⁻¹, which together add only 0.04.", "The lowest optical vibration's kinetic energy is 51% Se, 28% Ga and 21% Ir, and the highest one's 52% Se and 47% Ga.", "The structure's symmetry forbids piezoelectricity."]}, "run_times": {"this_property": ["r²SCAN DFPT Γ-point phonons, permittivity and Born charges with their ground state (20 atoms, 40 k-points, further k-points of its own for the field's response): 7.3 min on 16 vCPUs (Intel Xeon)."]}}